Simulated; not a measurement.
{"formula": "ScPd9Sb2", "space_group": "P4/mmm", "property": "Bader charges", "method": {"name": "r²SCAN, with Bader's analysis of the density", "program": "our DFT code", "known_error": "In our tests on over 100 crystals, our DFT code's and VASP's mean charges of an element differed by 0.01 e in the median, and by about 0.3 e at most, in perchlorates, where our DFT code's match a calculation with all the electrons."}, "notes": ["Sites are numbered by element in the order of the structure's list, and are given only where an element's atoms differ by 0.05 e or more.", "A Bader charge is not an oxidation state: in a salt it's usually smaller, and in an alloy it also counts how the atoms share the space.", "Our own script averages the atoms' charges, and gives any maximum of the density on a bond between two like atoms of a non-metal or metalloid to those atoms.", "Electrons between the atoms, as in an electride, count as an atom's unless the density has a maximum there.", "The values leave out spin–orbit coupling."], "structure": {"cell": {"a": 4.009, "c": 11.972}, "sites": [["Sc", "1a", 0, 0, 0], ["Pd", "1c", 0.5, 0.5, 0], ["Pd", "2e", 0, 0.5, 0.5], ["Pd", "2h", 0.5, 0.5, 0.3354], ["Pd", "4i", 0, 0.5, 0.1652], ["Sb", "2g", 0, 0, 0.3294]], "relaxed_in": "r²SCAN", "starting_structure": "a calculated one from the Alexandria database"}, "values": {"mean_charges_e": {"Sc": 1.67, "Pd": -0.33, "Sb": 0.64}, "charges_of_unlike_sites_e": {"Pd1": -0.53, "Pd2": -0.2, "Pd3": -0.22, "Pd4": -0.4}, "mean_basin_volumes_Å3": {"Sc": 9.9, "Pd": 16.5, "Sb": 17.1}}, "ground_state": {"method": "r²SCAN", "program": "our DFT code", "energy_above_hull_meV_per_atom": 30, "magnetic_order": "none"}, "run_times": {"this_property": ["Our DFT code, r²SCAN single point with Bader charges (12 atoms, 432 k-points): 34 s on 4 vCPUs (AMD EPYC)."]}}